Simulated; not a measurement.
{"formula": "Ba3FeSbO7", "space_group": "I4mm", "property": "phonon spectrum", "method": {"name": "harmonic phonons by finite displacements in r²SCAN+U", "program": "The DFT code for the forces and phonopy 4.13 for the interpolation, with our own scripts for the force constants and sums", "known_error": "In our tests of r²SCAN on magnetic insulators, mostly with a U, the highest optical frequency at Γ, without any longitudinal shift, was typically 1% from the measured one and at worst 35% (17 crystals), and the entropy, which lacks the spins' part, up to 22% too low (4)."}, "notes": ["The force constants are from frozen waves at 5 distinct wavevectors, on a superlattice that is at least 8 Å across.", "Its magnetic state has less symmetry than its space group, as has any distortion that comes with it, which can split modes, and where it makes two kinds of one named point, the softer is listed.", "The LO–TO splitting is from Born charges and ε∞ found by perturbation theory with PBEsol+U, on the crystal as relaxed in PBEsol+U, with a U of 3.5 eV on Fe, so the longitudinal modes and the highest frequency are less sure than the rest.", "The optical frequencies at Γ are without the shift of the longitudinal modes.", "On a superlattice under 10 Å across the displacements may be off by 5% or more, since it has few of the long waves on which they rest.", "The sums over the modes are given whether or not the crystal survives to each temperature, and leave out anharmonicity, thermal expansion and the spins' part.", "An instability between the calculated wavevectors could be missed, as could a weak one to a uniform strain.", "The Debye temperature is that of a Debye spectrum with the same mean frequency, and can lie far from the usual one, which rests on the sound waves.", "The dispersion's lines are in the reciprocal axes of the conventional cell, and run from Γ up to the wave that doubles the primitive cell. A point with * is interpolated, which is least sure for the lowest branches, and can make a real mode imaginary. At ζ = 0 the longitudinal modes have their shift for that direction. On a superlattice under 10 Å across, a low mode with * can be off by half or more, as one was in our test of HfVGe. The moments make some equivalent directions unlike. Each line is only one of those, and its indices don't say which.", "Wavevectors q are in the reciprocal axes of the conventional cell.", "The values leave out spin–orbit coupling.", "The remaining notes are on the crystal's structure and ground state.", "In our tests on oxides, the gap in r²SCAN with a U missed measured ones by 0.5 eV on average, and was about as often too wide as too narrow.", "r²SCAN+U can choose the wrong magnetic order, or give one to a crystal that really has none."], "structure": {"cell": {"a": 4.035, "c": 22.275}, "sites": [["Ba", "2a", 0, 0, 0], ["Ba", "2a", 0, 0, 0.1688], ["Ba", "2a", 0, 0, 0.37], ["Fe", "2a", 0, 0, 0.574], ["Sb", "2a", 0, 0, 0.777], ["O", "2a", 0, 0, 0.486], ["O", "2a", 0, 0, 0.6914], ["O", "2a", 0, 0, 0.8661], ["O", "4b", 0, 0.5, 0.0839], ["O", "4b", 0, 0.5, 0.2811]], "relaxed_in": "r²SCAN+U (U = 2.5 eV on Fe)", "starting_structure": "a calculated one, made by putting other elements into a structure from the Materials Project or the Crystallography Open Database and relaxing it with the learned potential PET-OMat"}, "values": {"has_imaginary_modes": false, "highest_frequency_cm-1": 765, "optical_frequencies_at_gamma_cm-1": [64, 64, 88, 88, 97, 129, 129, 141, 156, 163, 163, 180, 239, 239, 251, 251, 262, 262, 264, 268, 268, 278, 292, 292, 348, 430, 457, 457, 516, 577, 638, 638, 694], "highest_longitudinal_frequency_at_gamma_cm-1": 711, "frequencies_at_zone_boundary_cm-1": {"q = (0, 0, 1)": [32, 32, 49, 49, 62, 68, 92, 92, 128, 128, 152, 163, 163, 175, 191, 240, 240, 250, 250, 262, 262, 264, 268, 268, 279, 292, 292, 398, 450, 457, 457, 556, 598, 638, 638, 715], "q = (1/2, 0, 1/2)": [86, 87, 90, 94, 95, 103, 105, 120, 135, 141, 144, 167, 176, 193, 207, 231, 256, 265, 272, 275, 283, 310, 312, 320, 334, 353, 402, 409, 422, 435, 463, 507, 554, 640, 652, 732], "q = (1/2, 1/2, 0)": [97, 97, 97, 100, 106, 114, 114, 120, 122, 124, 132, 136, 195, 198, 199, 209, 219, 240, 242, 303, 313, 313, 330, 330, 360, 360, 370, 372, 372, 442, 446, 498, 551, 596, 661, 765]}, "dispersion_cm-1": {"(ζ, 0, 0)": {"ζ = 0": [0, 0, 0, 64, 64, 88, 88, 97, 129, 132, 141, 156, 163, 171, 180, 239, 242, 251, 252, 262, 264, 268, 268, 278, 290, 292, 348, 416, 430, 457, 495, 516, 577, 638, 683, 694], "ζ = 1/2*": [86, 87, 90, 94, 95, 102, 106, 120, 135, 141, 143, 167, 176, 193, 207, 231, 257, 265, 272, 275, 283, 310, 312, 320, 334, 353, 402, 409, 422, 436, 462, 507, 554, 640, 652, 732], "ζ = 1": [32, 32, 49, 49, 62, 68, 92, 92, 128, 128, 152, 163, 163, 175, 191, 240, 240, 250, 250, 262, 262, 264, 268, 268, 279, 292, 292, 398, 450, 457, 457, 556, 598, 638, 638, 715]}, "(ζ, ζ, 0)": {"ζ = 0": [0, 0, 0, 64, 64, 88, 88, 97, 129, 132, 141, 156, 163, 171, 180, 239, 242, 251, 252, 262, 264, 268, 268, 278, 290, 292, 348, 416, 430, 457, 495, 516, 577, 638, 683, 694], "ζ = 1/4*": [75, 75, 85, 96, 100, 105, 105, 115, 125, 152, 177, 183, 189, 189, 197, 206, 210, 231, 237, 277, 279, 300, 302, 312, 346, 351, 362, 388, 392, 429, 460, 519, 570, 599, 667, 741], "ζ = 1/2": [97, 97, 97, 100, 106, 114, 114, 120, 122, 124, 132, 136, 195, 198, 199, 209, 219, 240, 242, 303, 313, 313, 330, 330, 360, 360, 370, 372, 372, 442, 446, 498, 551, 596, 661, 765]}, "(0, 0, ζ)": {"ζ = 0": [0, 0, 0, 64, 64, 88, 88, 106, 129, 129, 141, 163, 163, 168, 197, 239, 239, 251, 251, 262, 262, 264, 268, 268, 278, 292, 292, 395, 447, 457, 457, 553, 597, 638, 638, 711], "ζ = 1/2*": [19, 19, 33, 58, 58, 90, 90, 92, 129, 129, 148, 163, 163, 170, 195, 239, 239, 251, 251, 262, 262, 264, 268, 268, 278, 292, 292, 397, 449, 457, 457, 555, 598, 638, 638, 713], "ζ = 1": [32, 32, 49, 49, 62, 68, 92, 92, 128, 128, 152, 163, 163, 175, 191, 240, 240, 250, 250, 262, 262, 264, 268, 268, 279, 292, 292, 398, 450, 457, 457, 556, 598, 638, 638, 715]}}, "density_of_states": {"bin_width_cm-1": 40, "percent_of_modes": [0, 4, 17, 9, 9, 8, 9, 9, 7, 5, 5, 4, 2, 2, 3, 2, 3, 0, 2, 0]}, "mean_frequency_cm-1": 284, "mean_frequency_by_element_cm-1": {"Ba": 112, "Fe": 238, "Sb": 239, "O": 370}, "debye_temperature_of_the_mean_frequency_K": 544, "widest_gap_cm-1": 11, "branch_groups": [{"branches": 35, "range_cm-1": [0, 683], "kinetic_energy_percent": {"O": 57, "Ba": 26}}, {"branches": 1, "range_cm-1": [694, 765], "kinetic_energy_percent": {"O": 97}}], "zero_point_energy_meV_per_atom": 52.8, "vibrational_free_energy_meV_per_atom": {"50 K": 52, "100 K": 50, "200 K": 38, "298 K": 17, "600 K": -87, "1000 K": -281}, "vibrational_entropy_J_per_K_mol_atoms": {"50 K": 2.0, "100 K": 7.0, "200 K": 16.8, "298 K": 24.5, "600 K": 40.2, "1000 K": 52.6}, "isochoric_heat_capacity_J_per_K_mol_atoms": {"50 K": 4.4, "100 K": 10.5, "200 K": 17.7, "298 K": 20.8, "600 K": 23.7, "1000 K": 24.5}, "isochoric_specific_heat_at_298_K_J_per_g_K": 0.356, "mean_on_site_force_constant_N_per_m": {"Ba": 117, "Fe": 216, "Sb": 548, "O": 155}, "rms_displacement_along_one_axis_at_298_K_Å": {"Ba": 0.077, "Fe": 0.071, "Sb": 0.055, "O": 0.09}, "rms_displacement_along_one_axis_at_0_K_Å": {"Ba": 0.035, "Fe": 0.04, "Sb": 0.028, "O": 0.06}, "rms_displacement_by_axis_at_298_K_Å": {"Ba": {"c": 0.076, "perpendicular to c": 0.078}, "Fe": {"c": 0.08, "perpendicular to c": 0.066}, "Sb": {"c": 0.061, "perpendicular to c": 0.052}, "O": {"c": 0.093, "perpendicular to c": 0.088}}}, "ground_state": {"method": "r²SCAN+U", "program": "dft", "energy_above_hull_meV_per_atom": 2, "magnetic_order": "antiferromagnetic"}, "notes_on_the_results": {"notes": ["The zone's boundary is listed only where a wave doubles the cell. The softest mode there has 55% of its kinetic energy on Ba, 21% on Sb and 17% on O, and moves the atoms mostly perpendicular to c.", "The forces are those of its calculated antiferromagnetic order at 0 K."]}, "run_times": {"this_property": ["r²SCAN+U single point, 97 runs (spin-polarised): from 16 s (24 atoms, 96 k-points) to 76 s (48 atoms, 48 k-points) on 16 vCPUs, summing to 68 min.", "PBEsol+U single point (24 atoms, 32 k-points, spin-polarised): 21 s on 4 vCPUs (AMD EPYC).", "PBEsol+U single point (24 atoms, 128 k-points, spin-polarised): 15 s on 16 vCPUs (AMD EPYC).", "PBEsol+U relaxation (24 atoms, 32 k-points, spin-polarised, 7 steps): 23 s on 16 vCPUs (AMD EPYC).", "PBEsol+U single point with band energies, 2 runs (24 atoms, 128 k-points, spin-polarised): 27 s (bands at 30 k-points) and 38 s (bands at 49 k-points) on 16 vCPUs (AMD EPYC).", "PBEsol+U DFPT permittivity and Born charges with their ground state (24 atoms, 64 k-points, further k-points of its own for the field's response, spin-polarised): 56 s on 16 vCPUs (AMD EPYC).", "phonopy, phonon spectrum and thermal properties from given force constants (12 atoms): 5 s on 4 vCPUs (AMD EPYC).", "phonopy, phonon density of states from given force constants (12 atoms): 3 s on 4 vCPUs (AMD EPYC).", "phonopy, phonon dispersion from given force constants (12 atoms): 1 s on 4 vCPUs (Intel Xeon).", "Together these used 19 vCPU-hours."]}}